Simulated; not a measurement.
{"formula": "Rb2TbYO4", "space_group": "P-3m1", "property": "point defect", "of": {"defect": "Rb on Tb's site"}, "method": {"name": "HSE06 supercell at one k-point, with the atoms held where r²SCAN left them after a search in PBEsol, and corrected for its size", "program": "VASP 6.6.1, with our DFT code for the band gap and the permittivities, and pydefect 0.10.1 for the correction", "known_error": "This sort of defect wasn't checked systematically, but donors' levels deeper than 0.1 eV were 0.3 eV from measured ones on average, and anion vacancies' 0.5 eV; it binds localised holes less deeply than our study in r²SCAN, by up to 2 eV in the widest gaps."}, "notes": ["Charges from +2 to −2 were calculated, in a supercell of 72 atoms whose images lie 10.5 Å apart. There, at one mean-value k-point, away from Γ, VASP relaxed 15 defect structures with PBEsol, and then, with r²SCAN, the best at each charge that the defect held. A relaxation stops, often at its first step in the second functional, once it is predicted to gain under 4 meV more in the first or 8 meV in the second, and that gain is counted. One that runs out of steps may have up to 50 meV left. The size correction (after Kumagai and Oba) uses a static permittivity of 9.9 to 15.9 by axis.", "A real Tb ion may take a hole itself, and turn tetravalent, so a state or level that has holes on other atoms may not be real.", "Only the nearest neighbours are listed, so longer bonds may be left out.", "The remaining notes are on the crystal's structure and ground state.", "Tb is calculated as trivalent, with its 4f electrons held in the core, so their moment and levels are left out. Its PAW file is pslibrary's, regenerated with an added f projector that was set by agreement with VASP.", "Tb's filled 4f level can really lie above the anions' bands, and narrow the gap greatly.", "The gap in r²SCAN is usually too narrow, unless a real 4f level lies inside it."], "caution": "Some of these results are doubtful; see the notes after them.", "values": {"host_band_gap_eV": 5.31, "stable_charges": [0, -1, -2], "further_charges_may_be_stable": true, "transition_levels": [{"charges": "0/-1", "above_valence_band_eV": null, "below_conduction_band_eV": null}, {"charges": "-1/-2", "above_valence_band_eV": 1.5, "below_conduction_band_eV": 3.81}]}, "structure": {"cell": {"a": 3.489, "c": 13.017}, "sites": [["Rb", "2d", "1/3", "2/3", 0.2505], ["Tb", "1a", 0, 0, 0], ["Y", "1b", 0, 0, 0.5], ["O", "2d", "1/3", "2/3", 0.5877], ["O", "2d", "1/3", "2/3", 0.9112]], "relaxed_in": "r²SCAN", "starting_structure": "a calculated one from the Open Quantum Materials Database"}, "ground_state": {"method": "r²SCAN", "program": "our DFT code", "energy_above_hull_meV_per_atom": 0, "magnetic_order_without_4f_moments": "none"}, "notes_on_the_results": {"notes": ["VASP then ran HSE06 on three of the defect's structures and on the perfect cell, with the atoms held. Those are the states that were stable in r²SCAN or might become so, and the hybrid hasn't tested any other charge. The valence-band top is the perfect cell's highest level, moved by r²SCAN's step from its k-point to the true top, and the gap of 5.3 eV is HSE06's by our DFT code. The 4f electrons of Tb are held in the core, so any band edge, level or trapping that they would bring is left out.", "As the Fermi level rises through the gap, the defect's charge goes from 0 to −1, then −2. (0/−1) isn't settled: at a charge of 0, a further hole may well be held like the one before it, but this method can't show by how much. (−1/−2) lies 1.50 eV above the valence-band top and 3.81 eV below the conduction-band bottom. It isn't known whether the defect can turn positive.", "Counting from the valence-band top, the study from r²SCAN's energies, in the same gap, has (0/−1) not settled; (−1/−2) at 1.93 eV. That study's energy at a charge of −1 isn't plain r²SCAN's, whose self-interaction tends to spread a carrier. The trapped hole's energy is taken from its orbital, as calculated in the same structure without that carrier.", "At a charge of −2, it has 6 O at 2.68 Å, where Tb had 6 O at 2.32 Å. At a charge of −1, with one unpaired electron and 76% of the atoms' spin on one O, it has 6 O at 2.58 to 2.69 Å, where Tb had 6 O at 2.32 Å.", "With self-interaction taken out, the study in r²SCAN traps a hole 1.93 eV from the valence-band top, at a charge of −1. Methods can differ by half an eV or more on such a carrier, even on one structure.", "HSE06 often makes so wide a gap too narrow, by a few tenths of an eV or, in the widest, by over 2 eV, so levels may lie further from one edge or both than is given, and one just inside the true gap may be missed."]}, "run_times": {"this_property": ["Our DFT code, r²SCAN single point (8 atoms, 98 k-points): 7 s on 4 vCPUs (Intel Xeon).", "Our DFT code, HSE06 single point with band energies (8 atoms, 54 k-points, bands at 2 k-points): 17 s on 16 vCPUs (AMD EPYC).", "Our DFT code, r²SCAN single point with band energies (8 atoms, 225 k-points, bands at 4 k-points): 11 s on 4 vCPUs (Intel Xeon).", "Our DFT code, r²SCAN DFPT Γ-point phonons, permittivity and Born charges with their ground state (8 atoms, 98 k-points, 128-point k-mesh for the field's response in a reduced basis, 576-point k-mesh for the sum of the electric susceptibility): 57 s on 16 vCPUs (AMD EPYC).", "pydefect, finite-size charge corrections, 22 runs: 2 to 6 s each on 4 vCPUs (AMD EPYC), summing to 55 s.", "Its runs, timed or not, include those on the perfect crystal, and the semilocal search for the defect's structures."]}}